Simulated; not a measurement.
{"formula": "Y5PdTe4", "space_group": "I4/m", "property": "orbital make-up of the electronic states", "method": {"name": "r²SCAN+rVV10, with Löwdin's projections of the states", "program": "our DFT code", "known_error": "In our tests on 61 crystals, our DFT code and VASP agreed within 0.05 eV on a centre and 1 point on a share nine times in ten, but another choice of orbitals often changes a share by 10 to 60% of itself, and typically moves a centre by 0.1 eV, or by 0.3 for an early metal's d and 0.7 for a metal's p."}, "notes": ["Our DFT code projects the states on free atoms' orbitals, made orthogonal by Löwdin's method, and our own script averages over energy, so counts and shares are approximate.", "A shell's centre is the mean energy of the middle 80% of its filled states, over all its element's atoms, and its marks are the means around their 10% and 90% points. Its count includes its share of the bonds, so a formally empty shell has one too.", "Energies are from the Fermi level, and states are counted down to −12 eV, or −17 for Y 4d, Te 5s and Te 5p. A shell may have gaps between its marks, so its centre is a mean and needn't be a level. Weight in a distant band can pull a mark far out, and the centre too.", "Densities of states are of both spins, and are converged to about 5%, except beside narrow peaks and in dips. Those at the Fermi level are averaged over about 0.1 eV, so beside a steep edge they take in its tail.", "The rest of the states lies in shells that aren't named, such as most elements' outer s, or in no orbital, as between the atoms. Most metals' empty p shells aren't projected on, so their neighbours' counts and shares take in part of that weight.", "The d shell of Y is wide enough to take in part of the neighbours' states, so its weight in the filled states and at the Fermi level can be too high.", "These states are calculated without spin–orbit coupling, which would split Te 5p."], "caution": "The crystal's structure or ground state is in some doubt; see the notes after the results.", "structure": {"cell": {"a": 9.617, "c": 6.128}, "sites": [["Y", "2a", 0, 0, 0], ["Y", "8h", 0.2294, 0.4043, 0], ["Pd", "2b", 0, 0, 0.5], ["Te", "8h", 0.0889, 0.6923, 0]], "relaxed_in": "r²SCAN+rVV10", "starting_structure": "a calculated one from the Alexandria database"}, "values": {"filled_shells": {"Y 4d": {"electrons_per_atom": 2.1, "centre_eV": -2.7, "lower_mark_eV": null, "upper_mark_eV": -0.2}, "Pd 4d": {"electrons_per_atom": 9.2, "centre_eV": -3.47, "lower_mark_eV": -4.0, "upper_mark_eV": -3.0}, "Te 5s": {"electrons_per_atom": 1.6, "centre_eV": -12.45, "lower_mark_eV": -12.8, "upper_mark_eV": -12.0}, "Te 5p": {"electrons_per_atom": 4.6, "centre_eV": -4.11, "lower_mark_eV": -5.4, "upper_mark_eV": -2.9}}, "states_at_the_fermi_level_per_eV_per_atom": 0.61, "mean_states_per_eV_per_atom_in_ranges_from_the_fermi_level": {"−1.5 to 0 eV": 0.33, "−0.3 to 0 eV": 0.87, "0 to 0.3 eV": 0.41, "0 to 1.5 eV": 0.54}, "shares_at_the_fermi_level_percent": {"Y 4d": 76, "Te 5p": 6, "Pd 4d": 2, "the rest": 16}, "states_at_the_fermi_level_per_eV_per_atom_of_its_element": {"Y 4d": 0.92, "Pd 4d": 0.11, "Te 5s": 0.007, "Te 5p": 0.087}}, "ground_state": {"method": "r²SCAN+rVV10", "program": "our DFT code", "energy_above_hull_meV_per_atom": 30, "magnetic_order": "ferromagnetic", "kind_of_order_is_decided_in_this_method": false}, "notes_on_the_results": {"notes": ["Part of Y 4d lies far down, among the s bands, which pull its lower mark down to −7.8 eV, so that isn't given as a value.", "Within 1.5 eV of the Fermi level the density of states, per eV and atom and averaged over about 0.1 eV, is highest (0.96) at −0.20 eV. It stays above half of that from −0.58 to +0.08 eV. Unaveraged, it is under 0.002, as in a gap or a very light band, from about −2.07 to −0.82 eV.", "The remaining notes are on the crystal's structure and ground state.", "The magnetic order is undecided, since the lowest states are too close to rank with confidence. DFT often gives a metal weak moments that the real one lacks, so this one's may not be real."]}, "run_times": {"this_property": ["Our DFT code, r²SCAN+rVV10 single point with density of states, 2 runs (10 atoms, 13×13×13 k-mesh for the density of states, spin-polarised): 99 s (7×7×7 k-mesh) and 3.0 min (11×11×11 k-mesh) on 16 vCPUs (AMD EPYC)."]}}